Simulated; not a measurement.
{"formula": "Hf3Zr2Si4", "space_group": "P2_1/c", "property": "electric field gradients and quadrupole couplings", "method": {"name": "r²SCAN", "program": "dft", "known_error": "In our tests on 74 crystals, 83 quadrupole couplings of various elements lay typically 10% from the measured ones, and within 25% four times in five, though small ones can be far off."}, "notes": ["The gradients are for atoms at rest. Vzz is the tensor's principal value of largest size. A coupling is the size of eQVzz/h, for the isotope's tabulated quadrupole moment Q (Stone, IAEA, INDC(NDS)-0833, 2021). A site's number counts its element's sites in the structure's order.", "Spin–orbit coupling is left out, which can move the gradients at and beside Hf. In our tests it moved some heavy elements' by next to nothing, and Bi's in Bi₂Se₃ by over half."], "caution": "Some of these results are doubtful; see the notes after them.", "values": {"sites": {"Hf1": {"Vzz_1e21_V_per_m2": 6.7, "asymmetry": 0.75, "Vzz_axis": "at 88° to its shortest bond (to Si)", "isotope": "177Hf", "quadrupole_coupling_size_MHz": 546, "highest_NQR_line_MHz": 110}, "Hf2": {"Vzz_1e21_V_per_m2": -6.86, "asymmetry": 0.99, "isotope": "177Hf", "quadrupole_coupling_size_MHz": 559, "highest_NQR_line_MHz": 107}, "Zr": {"Vzz_1e21_V_per_m2": -3.38, "asymmetry": 0.69, "isotope": "91Zr", "quadrupole_coupling_size_MHz": 14.4, "highest_NQR_line_MHz": 4.01}, "Si1": {"Vzz_1e21_V_per_m2": 2.66, "asymmetry": 0.85}, "Si2": {"Vzz_1e21_V_per_m2": -3.45, "asymmetry": 0.51}}}, "structure": {"cell": {"a": 7.054, "b": 7.065, "c": 6.84, "beta": 108.41}, "sites": [["Hf", "2a", 0, 0, 0], ["Hf", "4e", 0.252, 0.1804, 0.7539], ["Zr", "4e", 0.3074, 0.6744, 0.9306], ["Si", "4e", 0.0134, 0.6243, 0.1284], ["Si", "4e", 0.4214, 0.0286, 0.1395]], "relaxed_in": "r²SCAN", "starting_structure": "a calculated one from the Alexandria database"}, "ground_state": {"method": "r²SCAN", "program": "dft", "energy_above_hull_meV_per_atom": 0, "magnetic_order": "none"}, "notes_on_the_results": {"notes": ["At Zr, Si1 and Si2, a coarser mesh of k-points may change the gradient by up to a quarter, or by 0.04 × 10²¹ V/m² where it is small.", "Where the asymmetry is near 1, Vzz's sign and axis say little."]}, "run_times": {"this_property": ["r²SCAN single point with electric field gradients, 2 runs (18 atoms): 21 s (280 k-points) and 39 s (576 k-points) on 16 vCPUs (AMD EPYC)."]}}